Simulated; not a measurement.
{"formula": "CaTiSiO5", "space_group": "C2/c", "property": "surface energy and band edges", "of": {"face": "(1 0 0)", "termination": "O, with O at 0.51 Å and CaTiSiO at 1.11 Å beneath it as cut"}, "method": {"name": "r²SCAN on a slab, with HSE06 for the band edges that are marked so", "program": "dft", "known_error": "In our tests on ten faces, ionisation energies were on average 0.4 eV off in HSE06 and 0.8 in r²SCAN, and up to 1.1 and 1.7 too low (MgO), and seven faces' affinities 0.3 and 0.4 eV off on average, and up to 0.9 and 1.2; the surface energy is untested."}, "notes": ["The band edges are the crystal's own, and leave out the face's states in the gap.", "The cut breaks 6.5 Ca–O (2.43 Å) and 6.5 Ti–O (1.99 Å) bonds per nm², for the two new faces together.", "The slab is bare and stoichiometric. A learned potential (PET-OMat) chose its cut and starting positions, from which r²SCAN relaxed it, with its middle held. A reconstruction may have been missed.", "The remaining notes are on the crystal's structure and ground state.", "A measured crystal that otherwise matches it is reported with a distortion to a lower symmetry, which the calculated one lacks.", "In a wide-gap oxide of Ti, V, Nb, Ta, Mo or W, the gap in r²SCAN is typically 0 to 15% below the measured edge of absorption, by our tests."], "values": {"surface_energy_J_per_m2": 0.8, "ionisation_energy_eV": 7.38, "electron_affinity_eV": 3.91, "ionisation_energy_hse06_eV": 8.16, "electron_affinity_hse06_eV": 3.47, "gap_at_face_eV": 2.98, "filled_surface_states_above_valence_top_eV": 0.49, "tensile_surface_stress_averaged_over_directions_N_per_m": 2.5, "outer_atoms_move_out_from_slab_middle_A": {"O": -0.16}}, "structure": {"cell": {"a": 6.574, "b": 8.698, "c": 7.038, "beta": 113.81}, "sites": [["Ca", "4e", 0, 0.3296, 0.25], ["Ti", "4a", 0, 0, 0], ["Si", "4e", 0, 0.681, 0.25], ["O", "4e", 0, 0.0702, 0.25], ["O", "8f", 0.1013, 0.2125, 0.6169], ["O", "8f", 0.1853, 0.4352, 0.9102]], "relaxed_in": "r²SCAN", "starting_structure": "a measured one from the Crystallography Open Database", "slab": {"atoms": 96, "thickness_A": 18.0, "surface_cell": {"a": 7.04, "b": 8.7, "gamma": 90.0}}}, "ground_state": {"method": "r²SCAN", "program": "dft", "energy_above_hull_meV_per_atom": 0, "magnetic_order": "none"}, "notes_on_the_results": {"notes": ["The remaining notes are on the crystal's structure and ground state.", "The crystal's relaxation began in space group P2_1/c with 32 atoms in the primitive cell, and ended within 0.03 Å of the higher symmetry of space group C2/c."]}, "run_times": {"this_property": ["The learned potential PET-OMat, first guess at the structure, which DFT may not use (16 atoms): 14 s on 4 vCPUs (AMD EPYC).", "The learned potential PET-OMat, screening and relaxations of candidate slabs, 3 runs (at most 128 atoms): from 3.6 min (1 face) to 20 min (14 faces) on 16 vCPUs (AMD EPYC), summing to 30 min.", "r²SCAN relaxation in a fixed cell, 6 runs (cell with vacuum): from 24 s (48 atoms, 9 k-points, 8 steps) to 59 s (80 atoms, 9 k-points, 7 steps) on 16 vCPUs (AMD EPYC), summing to 3.9 min.", "r²SCAN single point, 9 runs (cell with vacuum): from 11 s (64 atoms, 4 k-points) to 40 s (80 atoms, 12 k-points) on 16 vCPUs (AMD EPYC), summing to 3.5 min.", "r²SCAN single point, 3 runs (16 atoms): from 10 s (60 k-points) to 13 s (72 k-points) on 4 vCPUs (AMD EPYC), summing to 36 s.", "r²SCAN single point with band energies, 3 runs (cell with vacuum): from 67 s (96 atoms, 9 k-points, bands at 16 k-points) to 96 s (80 atoms, 12 k-points, bands at 29 k-points) on 16 vCPUs (AMD EPYC), summing to 4.1 min.", "r²SCAN single point with band energies, 2 runs (16 atoms, bands at 1 k-point): 7 s (30 k-points) and 7 s (45 k-points) on 4 vCPUs (AMD EPYC).", "HSE06 single point with band energies (16 atoms, 30 k-points, bands at 5 k-points): 21 s on 16 vCPUs (AMD EPYC).", "HSE06 single point, 2 runs (cell with vacuum): 40 s (48 atoms, 6 k-points) and 73 s (64 atoms, 4 k-points) on 16 vCPUs (AMD EPYC).", "Together these used 12 vCPU-hours.", "These runs were for 3 cuts of its faces together."]}}